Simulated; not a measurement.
{"material": "VNi₂Ga on β-Ga₂O₃(001)", "family": "contacts to zinc oxide and gallium oxide", "design": {"semiconductor": "beta-Ga2O3", "face": "(001)", "contact": "VNi2Ga"}, "name": "VNi₂Ga on β-Ga₂O₃(001)", "semiconductor": "beta-Ga2O3", "semiconductor_face": "(001)", "contact": "VNi2Ga", "contact_structure": "relaxed from COD 1522462", "contact_space_group": "Fm-3m", "spin": "none, so any magnetic order is left out", "terminating_element": null, "segregated_element": null, "method": "Periodic cells of alternating semiconductor and contact, each with two interfaces and its own orientation of the contact, which takes the strain. The learned potential PET-MAD chose each cell's endings and arrangement. The DFT code then relaxed all but the semiconductor's middle in r²SCAN (PAW, 480 eV). A barrier joins r²SCAN's Fermi level to the bulk's HSE06 band edges through the electrostatic potential in that middle. It and the interface energy are means of the cell's two interfaces. The interface energy is against the bulk semiconductor and the strained contact, whose strain energy is the learned potential's, at the chemical potentials given, which are in the middle of any range that is left free, and against the pure element for any added atoms. That with no reservoir has each cell at the potentials that favour it least, of those that the two crystals allow. A relaxation has settled once its forces are under 0.12 eV/Å and the next step promises under 0.03 eV, or once they are under 0.35 eV/Å and two steps have gained under 0.03 eV.", "check_against_measurements": {"summary": "This method failed its comparison with measurements on such contacts. Against published electron barriers of 28 contacts on ZnO and β-Ga₂O₃, it was 0.57 eV off (root mean square), and 0.28 eV too low on average. The difference between two contacts was 0.75 eV off, which is worse than the 0.25 eV of predicting none, as it makes barriers vary with the metal far more than measured ones do. Compounds and interface energies are unchecked. That comparison came before the search was made to favour stoichiometric faces, and a rerun of most of its cases was still worse than predicting none. The calculated gaps of ZnO and β-Ga₂O₃ are only 2.50 and 4.19 eV, against a measured 3.35 (as quoted in Allen's thesis, University of Canterbury, 2008) and 4.88 (as quoted by Mock et al., Physical Review B 96, 245205, 2017), so hole barriers are probably too low. So these values are this method's, and aren't known to be a real contact's.", "properties": {}}, "notes": ["with one cell, the barrier is that of the arrangement found, and another search could give a different one", "every interface is clean and at 0 K; the search lets the outer 3 to 4 Å of each crystal mix, which for a reactive metal can take up most or all of the contact, as that may be only 11 Å thick", "the search is short and can miss the lowest arrangement, and the barriers have no image lowering or band bending", "the k-mesh is shifted to leave out the zone's centre, so states at a band's very edge aren't sampled; a negative barrier means that the Fermi level lies in the band, and its size is rough", "in choosing the cells, any more or less O than a stoichiometric face has was priced at whichever end of the semiconductor's range of chemical potentials favours it least"], "caution": "Some of these results are doubtful; see the notes after them.", "electron_barrier_eV": 0.6, "hole_barrier_eV": 3.59, "hse06_band_gap_eV": 4.19, "interface_energy_J_per_m2": 1.29, "interface_energy_with_no_reservoir_J_per_m2": 1.53, "values_are": "means over the cells", "cells_without_a_result": 0, "barrier_standard_error_eV": 0.27, "barrier_standard_error_is": "from the 0.27 eV by which such a contact's cells usually scatter", "chemical_potentials_against_the_elements_eV": {"Ga": -0.41, "O": -3.21, "V": -0.41, "Ni": -0.2}, "cells": [{"contact_face": "(110)", "contact_strains_percent": [5.8, 0.6], "area_angstrom2": 74.5, "formula": "Ga85Ni39O96V23", "electron_barrier_eV": 0.6, "hole_barrier_eV": 3.59, "interface_energy_J_per_m2": 1.29, "rough_electron_barriers_at_the_semiconductors_upper_and_lower_faces_from_the_field_in_its_middle_eV": [0.66, 0.54], "k_mesh": [4, 2, 1], "largest_force_eV_per_angstrom": 0.116, "relaxation_settled": true, "thickest_mixed_layer_angstrom": 0.0, "contact_atoms": 83, "contact_atoms_over_3.6_angstrom_from_the_semiconductors": 60, "structure_from_the_learned_potential": {"lattice_angstrom": [[-6.077, 0.0, 0.0], [0.0, -12.256, 0.0], [1.515, -4.727, 36.641]], "species": ["V", "Ga", "V", "Ni", "Ga", "Ga", "Ni", "Ni", "Ni", "Ni", "V", "Ni", "Ni", "Ni", "Ga", "Ni", "Ni", "Ga", "Ni", "Ga", "V", "V", "V", "V", "O", "O", "O", "O", "Ga", "Ga", "O", "Ga", "Ga", "O", "O", "O", "Ga", "Ga", "Ga", "Ga", "O", "O", "O", "O", "O", "O", "O", "O", "Ga", "Ga", "Ga", "Ga", "O", "O", "O", "O", "Ga", "Ga", "Ga", "Ga", "O", "O", "O", "O", "O", "O", "O", "O", "Ga", "Ga", "Ga", "Ga", "O", "O", "O", "O", "Ga", "Ga", "Ga", "Ga", "O", "O", "O", "O", "O", "O", "O", "O", "Ga", "Ga", "Ga", "Ga", "O", "O", "O", "O", "Ga", "Ga", "Ga", "Ga", "O", "O", "O", "O", "O", "O", "O", "O", "Ga", "Ga", "Ga", "Ga", "O", "O", "O", "O", "Ga", "Ga", "Ga", "Ga", "O", "O", "O", "O", "O", "O", "O", "O", "Ga", "Ga", "Ga", "Ga", "O", "O", "O", "O", "Ga", "Ga", "Ga", "Ga", "O", "O", "O", "O", "O", "O", "O", "O", "Ga", "Ga", "Ga", "Ga", "O", "O", "O", "O", "Ga", "Ga", "Ga", "Ga", "O", "O", "O", "O", "O", "O", "O", "O", "Ga", "Ga", "Ga", "Ga", "O", "O", "O", "O", "Ga", "Ga", "Ga", "Ga", "O", "O", "O", "O", "V", "V", "V", "V", "Ga", "Ni", "Ni", "Ni", "Ga", "Ni", "Ga", "Ni", "V", "Ga", "Ni", "Ni", "Ni", "V", "Ga", "Ga", "V", "Ni", "Ni", "V", "V", "V", "Ni", "Ni", "Ni", "Ni", "Ni", "Ni", "Ga", "Ga", "Ga", "V", "V", "V", "Ni", "Ni", "Ni", "Ni", "Ni", "Ni", "Ga", "Ga", "Ga", "V", "V", "V", "Ni", "Ni", "Ni", "Ni", "Ni", "Ni", "Ga", "Ga", "Ga"], "cartesian_positions_angstrom": [[-5.997, -11.804, -14.506], [-2.962, -7.741, -14.57], [-6.073, -7.74, -14.438], [-4.352, -1.635, -14.36], [-2.987, -3.739, -14.344], [-3.004, -11.845, -14.411], [-1.608, -9.834, -14.456], [-4.491, -5.792, -14.419], [-1.634, -1.68, -14.309], [-4.346, -9.805, -14.414], [-6.092, -3.675, -14.273], [-1.462, -5.716, -14.175], [-1.297, -11.668, -12.659], [-4.431, -7.837, -12.644], [-5.995, -1.564, -12.585], [-1.581, -7.86, -12.616], [-4.671, -11.71, -12.567], [-6.023, -9.688, -12.609], [-4.496, -3.547, -12.481], [-5.923, -5.745, -12.394], [-3.046, -5.76, -12.345], [-2.992, -9.786, -12.358], [-2.874, -1.278, -12.216], [-1.552, -3.522, -12.213], [-1.955, -0.169, -11.003], [-4.637, -12.211, -10.68], [-3.043, -5.878, -10.595], [-6.062, -6.006, -10.541], [-1.489, -8.701, -10.358], [-4.58, -8.7, -10.368], [-3.035, -9.942, -10.291], [-6.026, -2.669, -10.231], [-3.105, -2.762, -10.181], [-1.492, -3.791, -10.035], [-0.007, -9.86, -10.006], [-4.602, -3.74, -9.672], [-3.105, -11.829, -9.547], [-6.008, -11.721, -9.439], [-1.484, -5.65, -9.398], [-4.59, -5.633, -9.372], [-0.052, -1.398, -8.856], [-1.544, -7.578, -8.852], [-4.53, -7.583, -8.855], [-3.062, -1.46, -8.786], [-1.537, -11.59, -8.284], [-4.542, -11.611, -8.124], [-3.027, -5.506, -8.076], [-0.013, -5.531, -8.024], [-1.53, -1.298, -7.452], [-3.036, -7.447, -7.432], [-4.552, -1.283, -7.399], [-6.081, -7.455, -7.407], [-3.035, -9.367, -7.24], [-1.52, -3.208, -7.175], [-0.004, -9.361, -7.189], [-4.562, -3.17, -7.041], [-1.525, -10.327, -6.836], [-4.552, -10.288, -6.784], [-3.041, -4.164, -6.771], [-0.003, -4.156, -6.758], [-4.553, -7.111, -6.286], [-3.021, -0.884, -6.271], [-1.526, -7.106, -6.282], [-0.018, -0.899, -6.288], [-4.556, -10.77, -5.04], [-3.035, -4.664, -5.029], [-1.521, -10.766, -5.066], [-0.005, -4.667, -5.021], [-4.557, -7.505, -4.484], [-3.038, -1.377, -4.484], [-1.519, -7.505, -4.484], [0.0, -1.377, -4.484], [-4.557, -2.371, -4.196], [-3.038, -8.498, -4.196], [-1.519, -2.371, -4.196], [0.0, -8.498, -4.196], [-4.557, -4.28, -3.866], [-3.038, -10.408, -3.866], [-1.519, -4.28, -3.866], [0.0, -10.408, -3.866], [-4.557, -6.171, -3.178], [-3.038, -0.043, -3.178], [-1.519, -6.171, -3.178], [0.0, -0.043, -3.178], [-4.557, -10.242, -2.462], [-3.038, -4.115, -2.462], [-1.519, -10.242, -2.462], [0.0, -4.115, -2.462], [-4.557, -12.133, -1.775], [-3.038, -6.005, -1.775], [-1.519, -12.133, -1.775], [0.0, -6.005, -1.775], [-4.557, -1.787, -1.445], [-3.038, -7.915, -1.445], [-1.519, -1.787, -1.445], [0.0, -7.915, -1.445], [-4.557, -8.908, -1.156], [-3.038, -2.78, -1.156], [-1.519, -8.908, -1.156], [0.0, -2.78, -1.156], [-4.557, -5.652, -0.616], [-3.038, -11.78, -0.616], [-1.519, -5.652, -0.616], [0.0, -11.78, -0.616], [-4.557, -9.376, 0.616], [-3.038, -3.248, 0.616], [-1.519, -9.376, 0.616], [0.0, -3.248, 0.616], [-4.557, -6.119, 1.156], [-3.038, -12.247, 1.156], [-1.519, -6.119, 1.156], [0.0, -12.247, 1.156], [-4.557, -0.985, 1.445], [-3.038, -7.113, 1.445], [-1.519, -0.985, 1.445], [0.0, -7.113, 1.445], [-4.557, -2.894, 1.775], [-3.038, -9.022, 1.775], [-1.519, -2.894, 1.775], [0.0, -9.022, 1.775], [-4.557, -4.785, 2.462], [-3.038, -10.913, 2.462], [-1.519, -4.785, 2.462], [0.0, -10.913, 2.462], [-4.557, -8.857, 3.178], [-3.038, -2.729, 3.178], [-1.519, -8.857, 3.178], [0.0, -2.729, 3.178], [-4.557, -10.747, 3.866], [-3.038, -4.619, 3.866], [-1.519, -10.747, 3.866], [0.0, -4.619, 3.866], [-4.557, -0.401, 4.196], [-3.038, -6.529, 4.196], [-1.519, -0.401, 4.196], [0.0, -6.529, 4.196], [-4.557, -7.522, 4.484], [-3.038, -1.394, 4.484], [-1.519, -7.522, 4.484], [0.0, -1.394, 4.484], [-4.556, -4.24, 5.025], [-3.036, -10.371, 5.032], [-1.52, -4.251, 5.044], [-0.002, -10.371, 5.032], [-4.556, -7.958, 6.288], [-3.03, -1.828, 6.282], [-1.52, -7.974, 6.281], [-0.008, -1.832, 6.28], [-3.039, -10.886, 6.768], [-6.072, -10.884, 6.768], [-4.555, -4.724, 6.772], [-1.517, -4.72, 6.805], [-6.071, -5.704, 7.11], [-4.556, -11.844, 7.106], [-3.041, -5.699, 7.135], [-1.517, -11.814, 7.19], [-6.076, -7.588, 7.416], [-3.038, -7.589, 7.418], [-4.56, -1.486, 7.428], [-1.518, -1.482, 7.447], [-6.059, -9.53, 8.082], [-3.051, -9.532, 8.084], [-4.557, -3.392, 8.079], [-1.521, -3.398, 8.139], [-1.519, -7.472, 8.858], [-0.013, -1.342, 8.857], [-3.024, -1.34, 8.857], [-4.552, -7.532, 8.912], [-1.516, -9.371, 9.29], [-4.553, -9.449, 9.43], [-3.067, -3.262, 9.45], [-6.054, -3.277, 9.46], [-0.012, -5.158, 9.819], [-4.548, -11.299, 9.808], [-3.02, -5.138, 9.88], [-1.512, -11.207, 9.988], [-4.562, -6.151, 10.221], [-3.044, -0.094, 10.284], [-6.055, -0.096, 10.286], [-1.508, -6.18, 10.332], [-4.563, -2.937, 10.627], [-0.085, -9.213, 10.715], [-2.933, -9.207, 10.725], [-1.517, -2.902, 10.746], [-1.492, -10.359, 11.978], [-2.922, -8.313, 12.337], [-0.05, -8.348, 12.342], [-1.517, -1.993, 12.253], [-4.521, -2.316, 12.397], [-5.926, -0.313, 12.616], [-3.13, -0.31, 12.618], [-1.476, -6.492, 12.659], [-4.611, -6.273, 12.688], [-3.081, -4.364, 12.641], [-4.536, -10.542, 12.75], [-6.123, -2.263, 14.278], [-4.511, -8.418, 14.343], [-1.322, -4.356, 14.207], [-2.861, -2.325, 14.286], [-2.801, -10.398, 14.362], [-0.176, -10.4, 14.385], [-4.544, -4.286, 14.419], [-1.492, -8.34, 14.536], [-1.491, -0.205, 14.396], [-4.513, -0.263, 14.521], [-3.0, -6.293, 14.565], [-6.024, -6.36, 14.633], [-1.474, -2.255, 16.348], [-1.516, -6.354, 16.467], [-1.496, -10.42, 16.424], [-3.079, -8.42, 16.438], [-2.928, -0.206, 16.393], [-2.894, -4.26, 16.198], [-6.116, -0.203, 16.381], [-6.107, -4.325, 16.328], [-5.96, -8.382, 16.436], [-4.52, -10.445, 16.276], [-4.516, -2.289, 16.26], [-4.479, -6.315, 16.455], [-4.501, -4.306, 18.297], [-4.523, -8.392, 18.402], [-4.517, -0.22, 18.229], [-5.98, -10.419, 18.302], [-5.959, -2.277, 18.268], [-5.987, -6.346, 18.405], [-3.067, -2.262, 18.259], [-3.054, -6.381, 18.452], [-3.079, -10.419, 18.358], [-1.486, -0.21, 18.355], [-1.495, -4.304, 18.278], [-1.493, -8.402, 18.351], [-1.476, -6.359, 20.286], [-1.452, -10.44, 20.269], [-1.489, -2.255, 20.165], [-3.11, -0.177, 20.222], [-2.954, -4.326, 20.218], [-2.983, -8.416, 20.37], [-6.07, -4.301, 20.227], [-6.064, -8.36, 20.305], [-5.929, -0.273, 20.183], [-4.487, -2.291, 20.294], [-4.528, -6.359, 20.422], [-4.584, -10.404, 20.35]]}, "structure_relaxed_in_r2scan": {"lattice_angstrom": [[-6.077, 0.0, 0.0], [0.0, -12.256, 0.0], [1.48, -4.764, 36.592]], "species": ["V", "Ga", "V", "Ni", "Ga", "Ga", "Ni", "Ni", "Ni", "Ni", "V", "Ni", "Ni", "Ni", "Ga", "Ni", "Ni", "Ga", "Ni", "Ga", "V", "V", "V", "V", "O", "O", "O", "O", "Ga", "Ga", "O", "Ga", "Ga", "O", "O", "O", "Ga", "Ga", "Ga", "Ga", "O", "O", "O", "O", "O", "O", "O", "O", "Ga", "Ga", "Ga", "Ga", "O", "O", "O", "O", "Ga", "Ga", "Ga", "Ga", "O", "O", "O", "O", "O", "O", "O", "O", "Ga", "Ga", "Ga", "Ga", "O", "O", "O", "O", "Ga", "Ga", "Ga", "Ga", "O", "O", "O", "O", "O", "O", "O", "O", "Ga", "Ga", "Ga", "Ga", "O", "O", "O", "O", "Ga", "Ga", "Ga", "Ga", "O", "O", "O", "O", "O", "O", "O", "O", "Ga", "Ga", "Ga", "Ga", "O", "O", "O", "O", "Ga", "Ga", "Ga", "Ga", "O", "O", "O", "O", "O", "O", "O", "O", "Ga", "Ga", "Ga", "Ga", "O", "O", "O", "O", "Ga", "Ga", "Ga", "Ga", "O", "O", "O", "O", "O", "O", "O", "O", "Ga", "Ga", "Ga", "Ga", "O", "O", "O", "O", "Ga", "Ga", "Ga", "Ga", "O", "O", "O", "O", "O", "O", "O", "O", "Ga", "Ga", "Ga", "Ga", "O", "O", "O", "O", "Ga", "Ga", "Ga", "Ga", "O", "O", "O", "O", "V", "V", "V", "V", "Ga", "Ni", "Ni", "Ni", "Ga", "Ni", "Ga", "Ni", "V", "Ga", "Ni", "Ni", "Ni", "V", "Ga", "Ga", "V", "Ni", "Ni", "V", "V", "V", "Ni", "Ni", "Ni", "Ni", "Ni", "Ni", "Ga", "Ga", "Ga", "V", "V", "V", "Ni", "Ni", "Ni", "Ni", "Ni", "Ni", "Ga", "Ga", "Ga", "V", "V", "V", "Ni", "Ni", "Ni", "Ni", "Ni", "Ni", "Ga", "Ga", "Ga"], "cartesian_positions_angstrom": [[-5.997, -11.772, -14.475], [-2.973, -7.704, -14.568], [-6.026, -7.695, -14.451], [-4.346, -1.593, -14.341], [-2.924, -3.697, -14.396], [-2.966, -11.795, -14.36], [-1.556, -9.79, -14.444], [-4.491, -5.697, -14.332], [-1.603, -1.591, -14.234], [-4.366, -9.79, -14.448], [-6.11, -3.659, -14.262], [-1.455, -5.714, -14.179], [-1.251, -11.673, -12.604], [-4.434, -7.849, -12.647], [-5.94, -1.588, -12.554], [-1.553, -7.873, -12.636], [-4.664, -11.725, -12.574], [-5.994, -9.696, -12.634], [-4.422, -3.608, -12.545], [-5.957, -5.731, -12.396], [-3.004, -5.781, -12.35], [-2.988, -9.74, -12.351], [-2.83, -1.128, -12.074], [-1.603, -3.426, -12.199], [-1.746, -0.035, -10.812], [-4.501, -12.257, -10.689], [-3.048, -5.872, -10.584], [-6.054, -5.988, -10.541], [-1.479, -8.725, -10.359], [-4.58, -8.719, -10.36], [-3.034, -9.92, -10.212], [-6.063, -2.681, -10.224], [-3.116, -2.75, -10.164], [-1.512, -3.817, -9.996], [0.002, -9.881, -9.938], [-4.614, -3.727, -9.654], [-3.079, -11.772, -9.48], [-6.065, -11.787, -9.575], [-1.488, -5.665, -9.411], [-4.583, -5.622, -9.39], [-0.034, -1.397, -8.832], [-1.534, -7.582, -8.833], [-4.539, -7.574, -8.832], [-3.052, -1.458, -8.741], [-1.532, -11.602, -8.195], [-4.566, -11.609, -8.129], [-3.036, -5.503, -8.054], [-0.014, -5.521, -8.018], [-1.531, -1.264, -7.443], [-3.041, -7.436, -7.438], [-4.558, -1.261, -7.42], [-6.077, -7.438, -7.419], [-3.039, -9.352, -7.178], [-1.519, -3.183, -7.118], [-0.006, -9.33, -7.112], [-4.564, -3.153, -7.001], [-1.52, -10.317, -6.825], [-4.563, -10.301, -6.803], [-3.043, -4.151, -6.777], [-0.002, -4.15, -6.765], [-4.553, -7.087, -6.265], [-3.031, -0.874, -6.244], [-1.528, -7.095, -6.266], [-0.013, -0.893, -6.264], [-4.557, -10.754, -5.026], [-3.035, -4.641, -5.013], [-1.521, -10.752, -5.038], [-0.004, -4.648, -5.006], [-4.557, -7.505, -4.484], [-3.038, -1.377, -4.484], [-1.519, -7.505, -4.484], [0.0, -1.377, -4.484], [-4.557, -2.371, -4.196], [-3.038, -8.498, -4.196], [-1.519, -2.371, -4.196], [0.0, -8.498, -4.196], [-4.557, -4.28, -3.866], [-3.038, -10.408, -3.866], [-1.519, -4.28, -3.866], [0.0, -10.408, -3.866], [-4.557, -6.171, -3.178], [-3.038, -0.043, -3.178], [-1.519, -6.171, -3.178], [0.0, -0.043, -3.178], [-4.557, -10.242, -2.462], [-3.038, -4.115, -2.462], [-1.519, -10.242, -2.462], [0.0, -4.115, -2.462], [-4.557, -12.133, -1.775], [-3.038, -6.005, -1.775], [-1.519, -12.133, -1.775], [0.0, -6.005, -1.775], [-4.557, -1.787, -1.445], [-3.038, -7.915, -1.445], [-1.519, -1.787, -1.445], [0.0, -7.915, -1.445], [-4.557, -8.908, -1.156], [-3.038, -2.78, -1.156], [-1.519, -8.908, -1.156], [0.0, -2.78, -1.156], [-4.557, -5.652, -0.616], [-3.038, -11.78, -0.616], [-1.519, -5.652, -0.616], [0.0, -11.78, -0.616], [-4.557, -9.376, 0.616], [-3.038, -3.248, 0.616], [-1.519, -9.376, 0.616], [0.0, -3.248, 0.616], [-4.557, -6.119, 1.156], [-3.038, -12.247, 1.156], [-1.519, -6.119, 1.156], [0.0, -12.247, 1.156], [-4.557, -0.985, 1.445], [-3.038, -7.113, 1.445], [-1.519, -0.985, 1.445], [0.0, -7.113, 1.445], [-4.557, -2.894, 1.775], [-3.038, -9.022, 1.775], [-1.519, -2.894, 1.775], [0.0, -9.022, 1.775], [-4.557, -4.785, 2.462], [-3.038, -10.913, 2.462], [-1.519, -4.785, 2.462], [0.0, -10.913, 2.462], [-4.557, -8.857, 3.178], [-3.038, -2.729, 3.178], [-1.519, -8.857, 3.178], [0.0, -2.729, 3.178], [-4.557, -10.747, 3.866], [-3.038, -4.619, 3.866], [-1.519, -10.747, 3.866], [0.0, -4.619, 3.866], [-4.557, -0.401, 4.196], [-3.038, -6.529, 4.196], [-1.519, -0.401, 4.196], [0.0, -6.529, 4.196], [-4.557, -7.522, 4.484], [-3.038, -1.394, 4.484], [-1.519, -7.522, 4.484], [0.0, -1.394, 4.484], [-4.556, -4.261, 5.009], [-3.038, -10.389, 5.017], [-1.519, -4.273, 5.028], [-0.0, -10.389, 5.016], [-4.554, -7.968, 6.27], [-3.033, -1.837, 6.26], [-1.519, -7.981, 6.263], [-0.005, -1.84, 6.259], [-3.041, -10.888, 6.775], [-6.071, -10.887, 6.775], [-4.555, -4.733, 6.776], [-1.517, -4.735, 6.809], [-6.07, -5.722, 7.066], [-4.556, -11.857, 7.069], [-3.041, -5.72, 7.081], [-1.518, -11.832, 7.125], [-6.074, -7.602, 7.434], [-3.036, -7.603, 7.437], [-4.558, -1.5, 7.445], [-1.518, -1.495, 7.448], [-6.058, -9.541, 8.073], [-3.044, -9.542, 8.076], [-4.555, -3.406, 8.062], [-1.52, -3.404, 8.112], [-1.513, -7.476, 8.83], [-0.013, -1.344, 8.818], [-3.022, -1.345, 8.822], [-4.552, -7.53, 8.88], [-1.51, -9.382, 9.303], [-4.549, -9.45, 9.458], [-3.059, -3.271, 9.461], [-6.066, -3.282, 9.466], [-0.019, -5.164, 9.8], [-4.542, -11.303, 9.837], [-3.014, -5.154, 9.836], [-1.508, -11.228, 9.957], [-4.562, -6.139, 10.225], [-3.027, -0.117, 10.299], [-6.061, -0.119, 10.298], [-1.508, -6.184, 10.364], [-4.57, -2.913, 10.584], [-0.074, -9.196, 10.702], [-2.933, -9.176, 10.707], [-1.519, -2.898, 10.7], [-1.486, -10.291, 11.972], [-2.875, -8.312, 12.361], [-0.09, -8.317, 12.355], [-1.513, -2.07, 12.284], [-4.524, -2.36, 12.378], [-5.973, -0.366, 12.608], [-3.081, -0.369, 12.607], [-1.506, -6.461, 12.682], [-4.589, -6.277, 12.674], [-3.067, -4.382, 12.708], [-4.514, -10.619, 12.712], [-6.066, -2.268, 14.281], [-4.536, -8.445, 14.321], [-1.343, -4.364, 14.288], [-2.935, -2.314, 14.293], [-2.779, -10.355, 14.282], [-0.198, -10.358, 14.238], [-4.559, -4.307, 14.402], [-1.474, -8.305, 14.554], [-1.493, -0.219, 14.416], [-4.526, -0.302, 14.49], [-3.043, -6.363, 14.569], [-5.995, -6.376, 14.632], [-1.484, -2.3, 16.296], [-1.533, -6.35, 16.439], [-1.476, -10.462, 16.348], [-3.059, -8.512, 16.387], [-2.961, -0.267, 16.376], [-2.97, -4.296, 16.226], [-6.101, -0.306, 16.367], [-6.079, -4.385, 16.373], [-5.99, -8.407, 16.435], [-4.556, -10.49, 16.225], [-4.528, -2.324, 16.283], [-4.468, -6.374, 16.486], [-4.511, -4.307, 18.302], [-4.5, -8.374, 18.354], [-4.536, -0.22, 18.219], [-6.01, -10.374, 18.266], [-6.026, -2.282, 18.236], [-6.04, -6.332, 18.381], [-3.03, -2.249, 18.224], [-3.021, -6.328, 18.487], [-3.062, -10.428, 18.268], [-1.489, -0.196, 18.306], [-1.525, -4.294, 18.268], [-1.538, -8.383, 18.323], [-1.453, -6.337, 20.31], [-1.489, -10.402, 20.236], [-1.49, -2.226, 20.158], [-3.103, -0.127, 20.159], [-2.959, -4.28, 20.229], [-3.014, -8.342, 20.349], [-6.089, -4.237, 20.193], [-6.045, -8.369, 20.201], [-5.978, -0.163, 20.144], [-4.516, -2.237, 20.225], [-4.569, -6.337, 20.392], [-4.558, -10.368, 20.297]]}}], "notes_on_the_results": {"notes": ["the search could add or remove atoms at the chemical potentials given, as if from a reservoir, and the interface energy includes what that gained; had the two crystals been their only source, with pure elements left over, the same cells would give 1.53 J/m², or less if those elements reacted in turn", "the valence edge is the highest level on the k-mesh, without spin–orbit coupling, so the gap and the hole barrier may be a little over this method's converged values"]}, "run_times": ["structure search with the learned potential PET-MAD, 2 runs (243 to 246 atoms): 1,078 to 1,861 s each on 16 vCPUs (AMD EPYC).", "r²SCAN relaxation (243 atoms): 1,739 s on 16 vCPUs (Intel Xeon).", "r²SCAN single point (243 atoms): 1,086 s on 16 vCPUs (AMD EPYC)."]}